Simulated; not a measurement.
{"material": "amorphous Ge₂₂S₇₈", "nominal_atomic_percent": {"Ge": 22.0, "S": 78.0}, "how_its_cells_were_made": "A learned potential (a NEP) cooled 6 melts of about 100 atoms (starting temperature 1200 K) at 0.7 K/ps, under 0.3 GPa, and another, PET-MAD, annealed them. VASP, in r²SCAN+rVV10 without spin, then relaxed each glass's atoms and volume at 0 K. The melts were cooled under a load, which was chosen to bring six trial glasses near their measured densities. So fast a quench leaves more disorder than a real glass has, and the composition may really crystallise or unmix.", "cell": "Number 2 of 6. One cell's values scatter about the glass's.", "atoms_in_the_cell": {"Ge": 22, "S": 78}, "structure": {"method": "A learned potential's quench, last relaxed in r²SCAN+rVV10 by our DFT code.", "cubic_cell_side_angstrom": 14.261, "positions_angstrom": {"Ge": [[1.17, 5.12, 9.41], [11.7, 1.1, 2.5], [9.01, 2.45, 3.86], [0.5, 1.99, 10.57], [9.44, 3.95, 6.33], [10.84, 12.17, 2.22], [4.46, 14.22, 13.65], [7.34, 6.98, 0.04], [7.36, 13.89, 8.13], [10.03, 5.77, 8.49], [7.64, 13.97, 1.71], [4.88, 5.23, 1.92], [10.31, 11.85, 8.48], [12.99, 6.49, 10.22], [10.64, 8.12, 0.8], [6.04, 8.78, 11.78], [1.22, 3.01, 1.18], [13.2, 8.5, 12.96], [12.77, 14.03, 9.14], [3.19, 6.76, 7.21], [13.25, 11.81, 6.51], [3.99, 5.52, 4.72]], "S": [[7.4, 8.85, 5.69], [3.57, 1.53, 6.15], [10.37, 2.86, 2.16], [11.68, 12.38, 10.16], [7.83, 10.1, 12.28], [5.73, 1.74, 0.0], [1.86, 5.09, 0.62], [1.96, 9.72, 10.36], [7.44, 0.92, 3.56], [0.82, 9.16, 7.26], [4.04, 6.97, 3.03], [4.93, 1.93, 7.65], [2.57, 14.04, 6.58], [13.58, 11.81, 4.27], [11.86, 1.82, 9.26], [4.38, 9.67, 12.96], [6.82, 1.48, 6.95], [8.47, 4.18, 8.31], [0.28, 5.41, 11.43], [10.87, 13.74, 3.81], [8.53, 10.72, 9.2], [1.43, 2.99, 8.82], [9.01, 7.75, 6.11], [12.96, 6.42, 13.85], [14.06, 3.43, 2.86], [3.48, 12.55, 5.49], [5.23, 6.3, 6.42], [11.44, 10.59, 6.98], [3.07, 6.28, 9.37], [1.12, 10.86, 3.94], [11.8, 0.3, 0.42], [1.77, 2.4, 12.35], [11.21, 5.26, 6.66], [5.83, 12.93, 10.94], [4.66, 8.69, 0.5], [3.8, 4.78, 0.03], [1.3, 10.65, 12.07], [7.32, 14.23, 10.36], [10.19, 1.97, 5.7], [9.27, 7.83, 8.23], [1.0, 9.23, 13.53], [8.22, 10.84, 5.52], [4.6, 3.72, 3.58], [5.65, 12.99, 2.04], [9.18, 9.6, 10.83], [9.47, 13.61, 7.4], [4.13, 14.01, 11.42], [11.12, 10.16, 3.23], [0.51, 14.06, 10.13], [12.97, 8.66, 10.74], [2.53, 14.23, 0.57], [5.3, 8.96, 9.67], [2.5, 12.35, 3.69], [13.62, 1.55, 3.55], [9.54, 9.04, 2.5], [6.32, 6.65, 12.33], [5.98, 12.2, 7.6], [6.57, 11.97, 5.6], [12.41, 6.96, 1.51], [2.05, 5.38, 5.84], [5.44, 12.33, 0.11], [6.63, 8.89, 1.04], [7.03, 5.19, 1.35], [0.18, 2.07, 13.7], [10.97, 5.58, 10.49], [0.76, 11.17, 7.73], [8.13, 4.38, 4.58], [2.78, 8.87, 6.54], [3.85, 10.44, 9.9], [12.56, 12.71, 0.86], [8.94, 12.22, 1.08], [11.53, 9.73, 13.79], [9.48, 6.76, 13.74], [12.95, 13.96, 6.93], [2.82, 1.56, 1.83], [12.62, 2.43, 11.07], [7.58, 0.87, 14.05], [13.85, 6.13, 8.2]]}}, "density": {"method": "The volume that VASP's r²SCAN+rVV10 gave after the learned potential's quench.", "known_error": "It was about 4% under the measured density in 32 chalcogenide glasses and films.", "g_per_cm3": 2.35}, "thermal_conductivity": {"method": "Calculated by the harmonic theory of Allen and Feldman, in r²SCAN+rVV10 without spin, by our plane-wave PAW DFT code. That relaxed the cell's atoms again at its volume, to 0.003 eV/Å, and found its force constants by perturbation theory, at 300 eV and Γ. They were interpolated to 4×4×4 wavevectors, with the long-ranged forces of the Born charges. A mode's diffusivity sums its couplings to the others by the heat flux, and we gave that sum's delta function a Gaussian's standard deviation of 0.63 meV, which is four spacings of the lower half of the modes. The modes have Bose–Einstein statistics, and the structure is frozen at every temperature. Anharmonicity, the long free paths of sound waves, any electrons' heat and a film's interfaces are left out.", "known_error": "It usually reads low, and it failed its check on changes. For about 35 chalcogenide glasses and films at room temperature, it gave a median of about 0.75 of the measured value, and 0.6 to 1.15 for eight in ten. Most bulk selenides read about 0.7, as did Ge₂Sb₂Te₅, the best-measured film, while one laboratory's films and two Te-rich glasses mostly read high. It followed the changes among bulk Ge–Ga–Se glasses, but among like tellurides it did worse than assuming none. Other temperatures are unchecked, and many such glasses soften or crystallise below 600 K.", "at_300_k_w_per_m_k": 0.186, "along_x_y_and_z_at_300_k_w_per_m_k": [0.214, 0.177, 0.167], "by_temperature_w_per_m_k": {"100 K": 0.152, "150 K": 0.169, "200 K": 0.178, "250 K": 0.183, "300 K": 0.186, "400 K": 0.189, "500 K": 0.191, "600 K": 0.192}}, "dielectric_response": {"method": "Perturbation theory in r²SCAN+rVV10 by our DFT code, on one shifted k-point, with the ions' part from the harmonic modes at Γ. One soft mode can dominate that part in a cell.", "known_error": "These weren't checked against measurements, and defect levels in a quenched cell's gap can inflate them. In 99 chalcogenide cells the electronic constant was a median 6% above that of a method in VASP, and the static one 9%.", "electronic_dielectric_constant": 4.23, "static_dielectric_constant": 5.33, "mean_born_charges_e": {"Ge": 2.46, "S": -0.69}}, "run_times": ["r²SCAN+rVV10 relaxation, perturbation theory with a field and Allen–Feldman sums in our DFT code (100 atoms): 528 s on 16 vCPUs (AMD EPYC)."]}